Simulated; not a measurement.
{"formula": "TaFePd6", "space_group": "P4/mmm", "property": "magnetocrystalline anisotropy and orbital moments", "method": {"name": "r²SCAN with spin–orbit coupling, in the projected form, by second variation, summed by tetrahedra", "program": "dft", "known_error": "On 20 ferromagnetic metals in our tests, given their measured structures and orders, it had the measured easy direction for 16 and the anisotropy constant within a factor of two for 10, but another order can reverse its sign. r²SCAN has no unique form for spins that can tilt. On 60 random magnets with small cells, in the DFT code but with smearing, older PAW data and coarser k-meshes, the spin–orbit part in its multicollinear form, which we trust less, differed from the projected form's by a median of 21%, and had the other sign for 6. In the projected form, second variation came within 10% of self-consistent runs for 56 of the 58 of those that had both."}, "notes": ["With so heavy an element, second variation can be a third off a self-consistent result.", "The anisotropy is for 0 K, and includes the dipolar energy. We haven't tested the orbital moments against measurements.", "The remaining notes are on the crystal's structure and ground state.", "r²SCAN can give a metal moments that are too large, or that the real one lacks, and can choose the wrong order."], "structure": {"cell": {"a": 5.521, "c": 3.884}, "sites": [["Ta", "1a", 0, 0, 0], ["Fe", "1c", 0.5, 0.5, 0], ["Pd", "2f", 0, 0.5, 0], ["Pd", "4k", 0.2491, 0.2491, 0.5]], "relaxed_in": "r²SCAN", "starting_structure": "a calculated one from the Alexandria database"}, "values": {"anisotropy_constant_MJ_per_m3": -0.54, "anisotropy_energy_meV_per_magnetic_atom": -0.4, "easy_plane_at_right_angles_to": "c", "direction_is_clear_of_the_k_point_error": true, "orbital_moments_μB": {"spins along c": {"Fe": 0.066}, "spins along a": {"Fe": 0.073}}}, "ground_state": {"method": "r²SCAN", "program": "dft", "energy_above_hull_meV_per_atom": 0, "magnetic_order": "antiferromagnetic"}, "notes_on_the_results": {"notes": ["In the calculated order, spins are opposed in all of the Fe–Fe pairs at 3.88 Å and in all at 5.52 Å. The real crystal's pattern can be another.", "Spin–orbit coupling is added to the collinear state by second variation. In r²SCAN the spin moments within atomic spheres are Fe ±3.59 μB.", "The spins lie in the plane at right angles to c. Along c they cost 0.40 meV per magnetic atom more, so K = −0.54 MJ/m³, to within about 0.02 from the k-points and how they are summed.", "In meV per magnetic atom, the energy along a less that along c is made of −0.352 from spin–orbit coupling in second variation with smearing, −0.029 from removing the smearing and −0.021 from the dipolar fields between the atoms (without a sample's shape). Half the change in each element's spin–orbit energy is Ta −0.374, Fe −0.080, Pd +0.104. That splits what two elements cause together equally between them, and would add up to the first part if second order were exact.", "Orbital moments are means over a site's atoms, projected on orthogonalised (Löwdin) atomic orbitals, in second variation, and positive where parallel to the atom's spin.", "The dipolar part is summed over the spin density of the run without spin–orbit coupling. It leaves out each atom's field on itself, taking an atom to be all the points that lie nearest to it.", "In its projected form, r²SCAN sees the spin density only along the direction that is being tested, so a tilt of the spins away from that direction has no exchange field.", "By the DFT code's own check, the state without spin–orbit coupling may be unstable. No lower one was sought, and it could have another anisotropy.", "The finest k-mesh has 1,728 points. The directions' energies are summed on it by tetrahedra, which have no smearing but converge more slowly with the k-mesh. The density, the spin and orbital moments and the elements' shares have a Gaussian smearing of 0.1 eV. The PAW data and the cutoff, of 561 eV, are the defaults of the DFT code."]}, "run_times": {"this_property": ["r²SCAN single point (16 atoms, 6×6×6 k-mesh, spin-polarised): 35 s on 8 vCPUs (Intel Xeon).", "NumPy and SciPy, dipolar sum over the spin density: 8 s on 8 vCPUs (Intel Xeon).", "r²SCAN single point with force-theorem magnetic anisotropy, continued from the converged state (16 atoms, 6×6×6 k-mesh, 12×12×12 k-mesh for the non-self-consistent bands, spin-polarised): 7.5 min on 8 vCPUs (Intel Xeon).", "Together these used 65 vCPU-minutes."]}}